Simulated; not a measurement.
{"formula": "YNb3Se6", "space_group": "P6_3/mcm", "property": "refractive index and optical absorption", "method": {"name": "r²SCAN by independent particles, moved to HSE06's gap, without excitons, local fields, phonons or spin–orbit coupling", "program": "dft", "known_error": "In our tests on 54 crystals with direct gaps over 1.2 eV, it missed the refractive index measured below the gap by 3% on average, while Abbe numbers were about a quarter too high, and absorption near the edge was often only half the measured."}, "caution": "The crystal's structure or ground state is in some doubt; see the notes after the results.", "values": {"refractive_index_at_long_wavelengths": 3.48, "electronic_permittivity": 12.1, "refractive_index_at_589_nm": 4.42, "refractive_index_at_589_nm_by_polarisation": {"across c": 4.86, "along c": 3.48}, "birefringence_at_long_wavelengths": 0.533, "birefringence_at_589_nm": 1.384, "abbe_number": null, "onset_of_direct_absorption_at_1_per_μm_eV": 1.56, "onset_above_band_gap_eV": 0.83, "onset_of_direct_absorption_at_10_per_μm_eV": 1.79, "direct_absorption_at_589_nm_per_μm": 34, "efficiency_of_an_ideal_solar_cell_0.5_μm_thick_by_direct_absorption_percent": 11.1}, "structure": {"cell": {"a": 6.078, "c": 14.319}, "sites": [["Y", "2b", 0, 0, 0], ["Nb", "2a", 0, 0, 0.25], ["Nb", "4c", "1/3", "2/3", 0.25], ["Se", "12k", 0.3394, 0, 0.134]], "relaxed_in": "r²SCAN", "starting_structure": "a guess, made by putting other elements into another crystal's structure, and relaxing or resizing it with learned potentials"}, "ground_state": {"method": "r²SCAN", "program": "dft", "energy_above_hull_meV_per_atom": 0, "magnetic_order": "none"}, "notes_on_the_results": {"notes": ["Every transition is moved up by 0.41 eV, which makes the least direct gap 1.31 eV, as in HSE06. The band gap in HSE06 is 0.73 eV, and without phonons nothing is absorbed between the two.", "The transition across r²SCAN's least direct gap, at Γ, is forbidden or nearly so: its Kane energy 2|p|²/m is under 0.01 eV. The first transition at that point whose mean Kane energy is 1 eV or more lies 0.31 eV higher.", "Some polarisation reaches 1 per μm at 1.48 eV, and at 1.58 eV all of them do, a spread of 0.11 eV. By axis, it is first reached at 1.58 eV across c and 1.48 eV along c.", "Up to 8 eV, the mean ε₂, smoothed by 0.1 eV, has peaks of 14 at 2.2 eV and 13 at 4.6 eV.", "Light of 589 nm lies above the direct gap, so the index there is the real part of a complex one, which we haven't tested and which can change fast with the wavelength. The mean index doesn't rise from 656 nm to 486, where it is 4.66 and 3.30, so it has no Abbe number.", "Sunlight (AM1.5G) offers 59.2 mA/cm² above the band gap of 0.73 eV, of which a film 500 nm thick on a mirror, with no reflection at its front, absorbs 28.2 by direct transitions. With only the radiative loss of a perfect absorber with that gap, a film's efficiency would be 11.1%. With so indirect a gap a real film also absorbs with a phonon's help, as silicon does, and could be far more efficient.", "The onsets share the error of HSE06's gap. In our tests on 27 semiconductors to which it gave under 1 eV, HSE06 missed the measured gap by 0.2 eV on average.", "The remaining notes are on the crystal's structure and ground state.", "In r²SCAN, a gap as narrow as this crystal's is often half the real one, or less."]}, "run_times": {"this_property": ["HSE06 single point with band energies (20 atoms, 50 k-points, bands at 3 k-points): 78 s on 32 vCPUs (Intel Xeon).", "HSE06 single point (20 atoms, 50 k-points): 83 s on 16 vCPUs (Intel Xeon).", "r²SCAN single point with independent-particle optics (20 atoms, 108 k-points, 271 bands, k·p interpolation between the k-points): 4.1 min on 4 vCPUs (Intel Xeon).", "r²SCAN single point with independent-particle optics (20 atoms, 108 k-points, 1 k-point for the optics, 70 empty bands): 69 s on 4 vCPUs (Intel Xeon).", "Together these used 85 vCPU-minutes."]}}